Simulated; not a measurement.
{"formula": "Cs3HgF6", "space_group": "P2_1/c", "property": "electric field gradients and quadrupole couplings", "method": {"name": "r²SCAN", "program": "dft", "known_error": "These runs use the DFT code's usual PAW data, as the ground state did."}, "notes": ["The gradients are for atoms at rest. Vzz is the tensor's principal value of largest size. A coupling is the size of eQVzz/h, for the isotope's tabulated quadrupole moment Q (Stone, IAEA, INDC(NDS)-0833, 2021). A site's number counts its element's sites in the structure's order.", "Spin–orbit coupling is left out, which can move the gradients at and beside Hg. In our tests it moved some heavy elements' by next to nothing, and Bi's in Bi₂Se₃ by over half.", "We haven't compared a gradient at Hg with measurement, so the known error doesn't cover it.", "The gradients are those of the magnetic state, whose order, uneven filling of the orbitals or slight distortion can give a site a gradient or an asymmetry that the structure's symmetry forbids. Where it makes a site's atoms differ, the largest is given. An NQR line leaves out the hyperfine field of that order, which would split it.", "The remaining notes are on the crystal's structure and ground state.", "r²SCAN can choose the wrong magnetic order, or give one to a crystal that really has none."], "caution": "Some of these results are doubtful; see the notes after them.", "values": {"sites": {"Cs1": {"Vzz_1e21_V_per_m2": -9.46, "asymmetry": 0.4, "isotope": "133Cs", "quadrupole_coupling_size_MHz": 0.784, "highest_NQR_line_MHz": 0.165}, "Cs2": {"Vzz_1e21_V_per_m2": 4.82, "asymmetry": 0.81, "isotope": "133Cs", "quadrupole_coupling_size_MHz": 0.399, "highest_NQR_line_MHz": 0.08}, "Hg": {"Vzz_1e21_V_per_m2": -21.4, "asymmetry": 0.15, "Vzz_axis": "at 89° to its shortest bond (to F)", "isotope": "201Hg", "quadrupole_coupling_size_MHz": 200, "highest_NQR_line_MHz": 101}, "F1": {"Vzz_1e21_V_per_m2": 17.1, "asymmetry": 0.02}, "F2": {"Vzz_1e21_V_per_m2": 16.0, "asymmetry": 0.02}, "F3": {"Vzz_1e21_V_per_m2": 4.53, "asymmetry": 0.16}}}, "structure": {"cell": {"a": 6.963, "b": 7.061, "c": 11.722, "beta": 125.43}, "sites": [["Cs", "2a", 0, 0, 0], ["Cs", "4e", 0.2694, 0.0318, 0.7517], ["Hg", "2d", 0.5, 0, 0.5], ["F", "4e", 0.2027, 0.0469, 0.2959], ["F", "4e", 0.3026, 0.6906, 0.0339], ["F", "4e", 0.3759, 0.2501, 0.0756]], "relaxed_in": "r²SCAN", "starting_structure": "a calculated one from the Alexandria database"}, "ground_state": {"method": "r²SCAN", "program": "dft", "energy_above_hull_meV_per_atom": 14, "magnetic_order": "antiferromagnetic"}, "notes_on_the_results": {"notes": ["Among the atoms of Hg, Vzz lies along 2 different directions.", "Where the asymmetry is near 1, Vzz's sign and axis say little.", "The remaining notes are on the crystal's structure and ground state.", "The ground state's band edges weren't searched for again with spin–orbit coupling, so its gap with that may be too wide.", "In r²SCAN, a gap as narrow as this crystal's is often half the real one, or less."]}, "run_times": {"this_property": ["r²SCAN single point with electric field gradients (40 atoms, 50 k-points, spin-polarised): 25 s on 16 vCPUs (Intel Xeon)."]}}